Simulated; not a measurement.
{"series": "Capture at the (+4/+3) level of interstitial C, in several hosts", "what_changes": "the host", "about": "These values are gathered from the members' own records, and the series may have further members that aren't given here. A pair of members is compared in the methods that have both. The methods disagree on it if two put it in opposite orders, each by more than any stated margin, and it's otherwise too close to tell if one is within that margin. Signs are counted likewise. A percentage is null where the mean size is within the margin. Agreement between methods doesn't show that they're right.", "quantities": [{"quantity": "the level above the valence band, in eV", "methods_and_checks": ["DFT, in supercells of 120 to 224 sites, with the screened hybrid HSE06, r²SCAN with 1/ε∞ of exact exchange (DD-r²SCAN), the middle-range hybrid HISS and plain r²SCAN. Each has its own band edges and its own curves, along the line between the two charges' minima. A small v is a vacancy. HSE06's levels passed their lab check, missing 55 measured ones, mostly in Si, Ge and GaN, by 0.13 eV on average (10% of the gap), while HISS's and r²SCAN's failed it. HSE06's differences within a host missed by 0.14 eV, nearly their own mean size, its only three in oxides were about 0.4 eV too shallow, and no gate oxide or silicon nitride was checked."], "members": [{"member": "C_i in β-Ga₂O₃", "note": "+3 is never the stable charge.", "HSE06": 2.72, "DD-r²SCAN": 3.34, "HISS": 3.38, "r²SCAN": 1.73}, {"member": "C_i in wurtzite AlN", "note": "+3 is never the stable charge. Its own record has further notes.", "HSE06": 1.21, "DD-r²SCAN": 1.62, "HISS": 1.66, "r²SCAN": 0.55}, {"member": "C_i in β-Si₃N₄", "note": "Its own record has further notes. It's outside the gap in r²SCAN.", "HSE06": 0.1, "DD-r²SCAN": 0.54, "HISS": 0.51, "r²SCAN": -0.52}], "agreement": {"margin": 0.03, "all methods": {"on_each_member's_sign": {"agree": 2, "disagree": 1}, "on_each_pair's_order": {"agree": 3, "disagree": 0}}, "DD-r²SCAN against HSE06": {"on_each_member's_sign": {"agree": 3, "disagree": 0}, "on_each_pair's_order": {"agree": 3, "disagree": 0}, "mean_difference": 0.49, "mean_absolute_difference_as_percent_of_the_mean_size": 36.5, "mean_absolute_difference_in_changes_between_members_as_percent_of_their_mean_size": 8.0}, "HISS against HSE06": {"on_each_member's_sign": {"agree": 3, "disagree": 0}, "on_each_pair's_order": {"agree": 3, "disagree": 0}, "mean_difference": 0.507, "mean_absolute_difference_as_percent_of_the_mean_size": 37.7, "mean_absolute_difference_in_changes_between_members_as_percent_of_their_mean_size": 9.5}, "r²SCAN against HSE06": {"on_each_member's_sign": {"agree": 2, "disagree": 1}, "on_each_pair's_order": {"agree": 3, "disagree": 0}, "mean_difference": -0.757, "mean_absolute_difference_as_percent_of_the_mean_size": 56.3, "mean_absolute_difference_in_changes_between_members_as_percent_of_their_mean_size": 14.1}}}, {"quantity": "the mean of the two charges' relaxation energies, in eV", "methods_and_checks": ["DFT, in supercells of 120 to 224 sites, with the screened hybrid HSE06, r²SCAN with 1/ε∞ of exact exchange (DD-r²SCAN), the middle-range hybrid HISS and plain r²SCAN. Each has its own band edges and its own curves, along the line between the two charges' minima. A small v is a vacancy. These missed their lab check: 20 in HSE06, mostly in GaN, were too large by 0.17 eV on average (53% of their mean), as an offset and not a factor, though changes within a host were good to 28%."], "members": [{"member": "C_i in β-Ga₂O₃", "note": "+3 is never the stable charge. HSE06's, DD-r²SCAN's, HISS's and r²SCAN's rest on an extended curve.", "HSE06": 2.18, "DD-r²SCAN": 2.19, "HISS": 2.24, "r²SCAN": 1.97}, {"member": "C_i in wurtzite AlN", "note": "+3 is never the stable charge. Its own record has further notes.", "HSE06": 1.35, "DD-r²SCAN": 1.44, "HISS": 1.48, "r²SCAN": 1.3}, {"member": "C_i in β-Si₃N₄", "note": "Its own record has further notes.", "HSE06": 1.32, "DD-r²SCAN": 1.4, "HISS": 1.43, "r²SCAN": 1.22}], "agreement": {"margin": 0.03, "all methods": {"on_each_member's_sign": {"agree": 3, "disagree": 0}, "on_each_pair's_order": {"agree": 2, "disagree": 0, "too_close_to_tell": 1}}, "DD-r²SCAN against HSE06": {"on_each_member's_sign": {"agree": 3, "disagree": 0}, "on_each_pair's_order": {"agree": 2, "disagree": 0, "too_close_to_tell": 1}, "mean_difference": 0.06, "mean_absolute_difference_as_percent_of_the_mean_size": 3.7, "mean_absolute_difference_in_changes_between_members_as_percent_of_their_mean_size": 9.3}, "HISS against HSE06": {"on_each_member's_sign": {"agree": 3, "disagree": 0}, "on_each_pair's_order": {"agree": 2, "disagree": 0, "too_close_to_tell": 1}, "mean_difference": 0.1, "mean_absolute_difference_as_percent_of_the_mean_size": 6.2, "mean_absolute_difference_in_changes_between_members_as_percent_of_their_mean_size": 8.1}, "r²SCAN against HSE06": {"on_each_member's_sign": {"agree": 3, "disagree": 0}, "on_each_pair's_order": {"agree": 2, "disagree": 0, "too_close_to_tell": 1}, "mean_difference": -0.12, "mean_absolute_difference_as_percent_of_the_mean_size": 7.4, "mean_absolute_difference_in_changes_between_members_as_percent_of_their_mean_size": 18.6}}}, {"quantity": "the classical barrier to capturing a hole, in eV, where the level is in the gap and the curves give one under 2.5", "methods_and_checks": ["DFT, in supercells of 120 to 224 sites, with the screened hybrid HSE06, r²SCAN with 1/ε∞ of exact exchange (DD-r²SCAN), the middle-range hybrid HISS and plain r²SCAN. Each has its own band edges and its own curves, along the line between the two charges' minima. A small v is a vacancy. These missed their lab check: half of 16 in HSE06 were 0.12 to 2.3 eV where the measured activation energy is under 0.09, so a high one doesn't show that the real capture is slow."], "members": [{"member": "C_i in β-Ga₂O₃", "note": "+3 is never the stable charge.", "HSE06": 0.03, "DD-r²SCAN": 0.12, "HISS": 0.11, "r²SCAN": 0.02}, {"member": "C_i in wurtzite AlN", "note": "+3 is never the stable charge. Its own record has further notes.", "HSE06": 0.01, "DD-r²SCAN": 0.0, "HISS": 0.0, "r²SCAN": 0.13}, {"member": "C_i in β-Si₃N₄", "note": "Its own record has further notes."}]}]}